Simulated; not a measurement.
{"formula": "NbV2Al4", "space_group": "I4/mmm", "property": "optical response and colour of a metal", "method": {"name": "r²SCAN", "program": "dft", "known_error": "In our tests on 21 metals, its reflectance near 633 nm missed the measured one by 4 percentage points in the median, but by 19 to 28 in copper, TiN and AuAl₂, and in an earlier test by 38 in VN."}, "notes": ["The spectrum is that of independent particles, without local fields or spin–orbit coupling. The free electrons' damping isn't calculated, but taken as 0.1 eV. The transitions between bands are smeared by 0.1 eV, and their lifetimes, which would smooth peaks and dips, are left out.", "A reflectance is a flat surface's at normal incidence, and the colour is that of its mirror reflection in daylight. They and ε are means over polarisations. The film is free-standing and has that mean ε, and the sunlight is AM1.5G. The sphere is far smaller than the wavelength, and a value for a range is a mean over photon energy.", "These are the figures of the magnetic order that is given, and can change much with that order. The plasma energy and colour can be far off if the moments are false.", "The lowest plasmon is taken as the first energy at which ε₁ rises through zero with an ε₂ under 2, or under 5 if that zero is sharp. The strongest peak of energy loss can lie far higher. Over 8 eV ε₁ often grazes zero, so the plasmon can be many eV wide, and another zero could have counted. Its energy hasn't been tested against measurement.", "The remaining notes are on the crystal's structure and ground state.", "r²SCAN can give a metal moments that are too large, or that the real one lacks, and can choose the wrong order."], "values": {"unscreened_plasma_energy_of_free_electrons_eV": 2.15, "least_unscreened_plasma_energy_over_polarisations_eV": 1.95, "polarisation_of_plasmon_and_onset": "across c", "lowest_plasmon_eV": 17.46, "interband_onset_eV": null, "reflectance_percent": {"450 nm": 48, "550 nm": 53, "633 nm": 49, "650 nm": 49}, "permittivity_at_633_nm": {"ε1": 13, "ε2": 22}, "interband_ε2": {"0.5 eV": 13, "0.75 eV": 21, "1 eV": 27, "1.25 eV": 25, "1.5 eV": 21, "2 eV": 22, "3 eV": 17, "5 eV": 12}, "colour_CIELAB": {"L*": 77, "a*": -3, "b*": 3, "C*": 4}, "sunlight_absorbed_by_an_opaque_piece_percent": 49, "daylight_through_a_10_nm_film_percent": 19, "width_of_hyperbolic_range_eV": 0.0, "absorption_of_a_small_sphere_in_water_um2_per_um3": {"400 to 700 nm": 11, "700 to 1350 nm": 4.0}, "mean_interband_ε2_from_800_to_2500_nm": 22}, "structure": {"cell": {"a": 6.477, "c": 5.116}, "sites": [["Nb", "2a", 0, 0, 0], ["V", "4d", 0, 0.5, 0.25], ["Al", "8h", 0.3009, 0.3009, 0]], "relaxed_in": "r²SCAN", "starting_structure": "a calculated one from the Alexandria database"}, "ground_state": {"method": "r²SCAN", "program": "dft", "energy_above_hull_meV_per_atom": 34, "magnetic_order": "antiferromagnetic"}, "notes_on_the_results": {"notes": ["The free electrons' plasma energy is 2.15 eV (2.2 across c and 1.9 along c). The plasmon is given for light polarised across c, where the crystal conducts best. That polarisation's ε₁ first rises through zero at 0.36 eV, but with an ε₂ of 30 that is too damped to count as a plasmon. The lowest zero that is sharp, or has little loss, is the plasmon at 17.46 eV.", "Up to 8 eV, the mean ε₂ of the transitions between bands has local peaks of 30 at 1.1 eV and 14 at 6.0 eV. For light polarised across c, the ε₂ of the transitions between bands is already over 1 at 0.3 eV, the lowest energy that is looked at, so no onset is given. A clear window, in which it stays under 1 just above the plasmon, is looked for only where the plasmon lies under 5 eV.", "At 633 nm, depending on the polarisation, it reflects 46% across c and 56% along c, a contrast of 10 points.", "The absorption of a small sphere of it in water has no strong, clear peak between 0.5 and 5 eV, but rises to 41 μm² per μm³ by 5 eV. The sphere's plasmon needs ε₁ near −3.5 and a small ε₂.", "From 2.26 eV to 3.18 eV, ε₁ is negative for one polarisation and positive for another, and that is the widest of several such stretches. But to count as hyperbolic it has to be larger in size than ε₂ in both, and no such range is 0.05 eV wide. Within that stretch it comes nearest at 3.04 eV, where ε is 3.9 + 18i across c and −1.5 + 13i along c."]}, "run_times": {"this_property": ["r²SCAN single point with independent-particle optics (14 atoms, 432 k-points, 148 bands, k·p interpolation between the k-points, spin-polarised): 68 s on 16 vCPUs (AMD EPYC)."]}}